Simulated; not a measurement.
{"material": "amorphous Zn₅₀In₄₀Sn₁₀ oxide", "nominal_atomic_percent": {"In": 17.39, "O": 56.52, "Sn": 4.35, "Zn": 21.74}, "how_its_cells_were_made": "The learned potential PET-MAD-S 1.6 cooled 6 melts of about 100 atoms (starting temperature 2800 to 3200 K) at 61 to 200 K/ps, with its pressure corrected to DFT's, to 45% of their starting temperature, and then to 300 K in a few ps. VASP, in r²SCAN+rVV10 without spin, then relaxed each glass's atoms and volume at 0 K. Springs kept the hot anions from pairing. So fast a quench leaves more disorder than a real glass has, and the composition may really crystallise or unmix.", "cell": "Number 4 of 6. One cell's values scatter about the glass's.", "atoms_in_the_cell": {"In": 18, "O": 57, "Sn": 4, "Zn": 22}, "structure": {"method": "A learned potential's quench, last relaxed in r²SCAN+rVV10 by our DFT code.", "cubic_cell_side_angstrom": 10.959, "positions_angstrom": {"In": [[2.03, 0.51, 0.78], [8.96, 8.57, 4.07], [7.19, 7.04, 10.23], [7.77, 1.77, 0.06], [7.62, 3.37, 2.59], [9.08, 6.53, 7.41], [7.09, 9.82, 6.87], [9.98, 10.78, 1.46], [5.65, 0.77, 8.82], [0.12, 2.91, 3.0], [2.85, 2.51, 8.66], [3.85, 10.08, 6.63], [3.09, 7.54, 4.6], [6.79, 9.71, 0.95], [6.55, 4.12, 7.9], [5.83, 9.06, 4.11], [3.23, 4.54, 5.65], [5.22, 6.81, 1.94]], "O": [[7.76, 4.98, 3.85], [0.4, 6.26, 6.91], [5.27, 6.88, 4.06], [1.42, 4.07, 1.76], [3.47, 6.51, 6.52], [6.19, 2.89, 1.14], [8.81, 6.07, 9.45], [10.02, 10.22, 3.51], [10.66, 4.39, 4.47], [1.13, 6.43, 0.45], [5.61, 8.59, 6.24], [10.09, 6.98, 2.94], [3.55, 1.69, 1.4], [5.66, 5.49, 9.48], [6.33, 1.83, 3.67], [7.81, 2.95, 9.21], [4.95, 2.65, 8.39], [5.33, 4.28, 5.95], [4.14, 5.23, 1.04], [7.98, 0.34, 1.83], [8.94, 3.4, 0.9], [0.28, 1.46, 1.47], [2.74, 4.03, 10.08], [7.6, 10.06, 4.84], [1.74, 10.2, 2.53], [9.08, 2.37, 3.74], [1.67, 1.08, 9.74], [7.66, 0.21, 8.32], [2.15, 5.63, 4.21], [2.71, 9.52, 0.12], [1.01, 8.07, 4.46], [9.31, 4.33, 7.08], [8.12, 8.95, 10.46], [5.51, 8.06, 0.18], [10.85, 8.98, 0.91], [1.94, 3.58, 7.04], [3.78, 9.51, 4.54], [6.1, 0.48, 10.81], [7.33, 8.24, 2.67], [3.67, 2.57, 4.89], [7.39, 2.65, 6.36], [5.52, 0.48, 6.43], [6.94, 6.05, 7.02], [9.47, 0.53, 10.47], [10.28, 0.63, 7.97], [2.78, 7.37, 9.36], [7.03, 5.87, 1.11], [2.05, 9.2, 7.03], [5.26, 10.2, 2.34], [10.86, 3.69, 9.47], [4.87, 9.83, 8.53], [3.22, 7.55, 2.39], [0.71, 1.65, 4.6], [0.2, 9.15, 9.12], [8.64, 8.66, 7.68], [9.21, 7.04, 5.4], [2.7, 0.85, 7.28]], "Sn": [[9.28, 9.98, 9.08], [0.08, 6.28, 4.77], [5.57, 2.24, 5.47], [1.23, 8.22, 10.57]], "Zn": [[5.24, 6.91, 7.07], [8.69, 1.88, 7.66], [10.81, 1.76, 9.68], [3.47, 9.51, 2.32], [8.37, 6.31, 2.43], [2.07, 1.87, 5.8], [5.28, 1.25, 2.02], [0.91, 4.56, 10.84], [1.19, 10.66, 8.03], [4.13, 8.85, 9.94], [2.17, 5.87, 2.11], [9.08, 4.3, 10.11], [6.49, 5.68, 5.07], [8.16, 0.67, 3.82], [8.95, 3.74, 5.26], [5.84, 4.45, 0.17], [0.6, 8.44, 2.6], [3.65, 5.74, 10.0], [1.88, 7.38, 7.52], [3.21, 3.47, 1.06], [0.84, 10.87, 4.03], [0.21, 4.3, 7.53]]}}, "density": {"method": "The volume that VASP's r²SCAN+rVV10 gave after the learned potential's quench.", "known_error": "It was 4% from the measured density (root mean square) in 45 oxide glasses and dense films.", "g_per_cm3": 6.17}, "thermal_conductivity": {"method": "Calculated by the harmonic theory of Allen and Feldman, in r²SCAN+rVV10 without spin, by our plane-wave PAW DFT code. That relaxed the cell's atoms again at its volume, to 0.003 eV/Å, and found its force constants by perturbation theory, at 500 eV and Γ. They were interpolated to 4×4×4 wavevectors, with the long-ranged forces of the Born charges. A mode's diffusivity sums its couplings to the others by the heat flux, and we gave that sum's delta function a Gaussian's standard deviation of 0.95 meV, which is four spacings of the lower half of the modes. The modes have Bose–Einstein statistics, and the structure is frozen at every temperature. Anharmonicity, the long free paths of sound waves, any electrons' heat and a film's interfaces are left out.", "known_error": "It usually reads low, and it failed its check on films. For about 55 bulk oxide glasses at room temperature, it gave a median 0.8 of the measured value, and 0.65 to 1.1 for eight in ten. About a quarter of those were measured as diffusivities, which we multiplied by our own heat capacities. For 19 oxide and nitride films the median was 0.8 too, but that range was 0.5 to 1.6, and it predicted the changes between one laboratory's films no better than assuming none. In–Zn and In–Ga–Zn oxides read 0.45 to 0.75, and no oxide of Hf or Zr could be checked. Other temperatures are nearly unchecked, and the cold values can be much lower still, as Si₃N₄'s was at 100 K.", "at_300_k_w_per_m_k": 0.756, "along_x_y_and_z_at_300_k_w_per_m_k": [0.717, 0.803, 0.748], "by_temperature_w_per_m_k": {"100 K": 0.434, "150 K": 0.566, "200 K": 0.655, "250 K": 0.715, "300 K": 0.756, "400 K": 0.805, "500 K": 0.831, "600 K": 0.846}}, "dielectric_response": {"method": "Perturbation theory in r²SCAN+rVV10 by our DFT code, on a shifted 2×2×2 mesh, with the ions' part from the harmonic modes at Γ. One soft mode can dominate that part in a cell.", "known_error": "These weren't themselves checked against measurements. In 356 oxide cells both constants were a median 2% above those of a method in VASP, whose static constant erred by about 25% against measured oxides. That one was 1.6 to 1.8 times too high for five of nine films with much La or Zr, and only 0.4 to 0.6 of the four highest measured constants, those of Nb₂O₅, SrTa₂O₆, LaLuO₃ and a bismuth borate.", "electronic_dielectric_constant": 4.38, "static_dielectric_constant": 16.1, "mean_born_charges_e": {"In": 3.15, "O": -2.09, "Sn": 3.88, "Zn": 2.12}}, "notes_on_the_results": {"remarks": ["2 of the 6 melts showed Bragg peaks at first, and ended amorphous only when cooled again, faster."]}, "run_times": ["r²SCAN+rVV10 relaxation, perturbation theory with a field and Allen–Feldman sums in our DFT code (101 atoms): 700 s on 16 vCPUs (AMD EPYC)."]}